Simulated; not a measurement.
{"material": "amorphous DyTaO₄ on 4H-SiC", "family": "amorphous insulators on GaN and silicon carbide", "design": {"channel": "4H-SiC", "host": "Dy", "guest": "Ta", "share": 0.5, "nitrogen": 0}, "what": "one cell of amorphous DyTaO₄", "formula": "Dy16Ta16O64", "method": "Quenched from the melt with the learned potential PET-MAD, which also gave the vibrations, and relaxed with its cell in r²SCAN (our DFT code). The gap with vibrations is from one snapshot, so its difference from the gap at rest is noisy. A gap is at Γ. It passes over one filled level for every 20 anions, and up to as many empty ones that are spread over fewer than ten atoms. The optical permittivity is from r²SCAN in VASP.", "check_against_measurements": {"summary": "Barriers for holes were compared with 18 photoemission values from three groups, mostly of simple oxides on GaN. A change of insulator within one group's values was 0.63 eV off, against 1.03 eV for predicting no change, but among the metal oxides alone it was hardly better than predicting no change. Barriers for electrons failed the same check (1.6 eV off, no better than no change), and oxynitrides, the interface's own dipole and the other properties are unchecked.", "properties": {"barrier for holes": {"bar": "missed, with an error in a change of 0.63 eV, where 0.5 was allowed and predicting no change gives 1.03", "least_change_taken_as_resolved": "0.65 eV"}}, "failed": {"barrier for electrons": "an error in a change of 1.63 eV, against a bar of 0.50 and 1.60 for predicting no change"}}, "known_limit": "Against 12 measured cases on GaN and SiC, ten of this method's conduction edges were within about 0.8 eV, as often high as low. MgO's was about 3 eV too low, and that of an oxide of Al and Ti 1.5 eV too high. So a change in the barrier for electrons between insulators was no better than predicting none. Where our DFT code holds a lanthanide's 4f shell in the core, it uses pslibrary's PAW files with an added f projector. That projector was set by agreement with VASP, so a repeat in VASP isn't wholly independent.", "caveats": ["The learned potential treated Dy as Y. DFT has Dy with its 4f shell in the core, so the edges leave out any 4f levels.", "By our own rule, a cell is partly crystallised if its cations' strongest Bragg peak is over half a perfect crystal's. Glassy ones have 0.15 to 0.4 of it, and some lie between.", "The hybrid's gaps of these glasses can miss those of real films by about 2 eV either way. Silica's is 9.9 eV against a measured 8.9 (Afanas'ev and Stesmans, 2000), and MgO's barriers on GaN are 2.3 eV for holes and 0.1 for electrons, against a measured 1.2 and 2.8 (Supardan and colleagues, 2019)."], "quench_ps": 14.1, "partly_crystallised": false, "density_g_cm3": 7.934, "optical_permittivity_zz": 3.914, "gap_ev": {"r2scan": 4.271, "hse06": 5.122, "dielectric_dependent_pbe0": 5.94, "dielectric_dependent_pbe0_with_vibrations": 5.703}, "cations": {"Dy": {"anions_around": 6.562, "median_bond_angstrom": 2.301}, "Ta": {"anions_around": 5.688, "median_bond_angstrom": 1.952}}, "largest_force_left_ev_angstrom": 0.026, "structure_from_learned_potential": {"lattice_angstrom": [[11.149, 0.0, 0.0], [0.0, 11.149, 0.0], [0.0, 0.0, 11.149]], "sites_fractional": [["O", 0.2506, 0.9011, 0.1011], ["O", 0.1742, 0.3599, 0.482], ["Dy", 0.7594, 0.2449, 0.2985], ["Dy", 0.2335, 0.4799, 0.0811], ["O", 0.1257, 0.3745, 0.9238], ["O", 0.6496, 0.3037, 0.101], ["O", 0.7531, 0.6309, 0.3086], ["O", 0.3738, 0.236, 0.4536], ["Ta", 0.2315, 0.6935, 0.7417], ["Dy", 0.1577, 0.2674, 0.2935], ["O", 0.0809, 0.4532, 0.2153], ["Ta", 0.9784, 0.0799, 0.4291], ["O", 0.6979, 0.9649, 0.9522], ["Dy", 0.2035, 0.1778, 0.5846], ["O", 0.784, 0.8342, 0.1434], ["O", 0.1811, 0.8025, 0.8675], ["Dy", 0.0592, 0.4999, 0.5553], ["O", 0.5686, 0.958, 0.4769], ["O", 0.9646, 0.908, 0.4942], ["O", 0.3262, 0.6048, 0.844], ["Ta", 0.9649, 0.0605, 0.106], ["O", 0.5218, 0.0742, 0.0464], ["O", 0.7519, 0.3747, 0.7017], ["Ta", 0.7272, 0.5386, 0.452], ["Ta", 0.468, 0.0983, 0.4161], ["O", 0.579, 0.1467, 0.2948], ["Dy", 0.9444, 0.1059, 0.7766], ["O", 0.0738, 0.583, 0.9889], ["O", 0.9131, 0.4886, 0.3964], ["O", 0.2951, 0.6558, 0.13], ["O", 0.2462, 0.5756, 0.6001], ["O", 0.6043, 0.6374, 0.7485], ["Dy", 0.1289, 0.7577, 0.0585], ["Ta", 0.7281, 0.4412, 0.0508], ["Ta", 0.6809, 0.7037, 0.1552], ["O", 0.3848, 0.0058, 0.3095], ["O", 0.1003, 0.1461, 0.1428], ["Dy", 0.4992, 0.5984, 0.9296], ["O", 0.762, 0.1287, 0.695], ["O", 0.6868, 0.384, 0.4211], ["Ta", 0.005, 0.4946, 0.8571], ["Ta", 0.5572, 0.0195, 0.8769], ["Dy", 0.363, 0.4253, 0.5448], ["Ta", 0.9349, 0.5309, 0.2358], ["O", 0.0067, 0.6844, 0.4767], ["O", 0.9856, 0.9599, 0.2804], ["O", 0.6472, 0.7217, 0.9858], ["O", 0.7938, 0.0807, 0.447], ["O", 0.1467, 0.1026, 0.4081], ["O", 0.843, 0.3915, 0.1798], ["O", 0.8574, 0.6434, 0.8249], ["O", 0.954, 0.2241, 0.3429], ["O", 0.6364, 0.4629, 0.8968], ["O", 0.7488, 0.8455, 0.5836], ["Ta", 0.7024, 0.0102, 0.5776], ["Dy", 0.5549, 0.7714, 0.5895], ["O", 0.3343, 0.0196, 0.5578], ["O", 0.4233, 0.9242, 0.8846], ["Ta", 0.6221, 0.2636, 0.6897], ["O", 0.9306, 0.1389, 0.9641], ["O", 0.8106, 0.0961, 0.1762], ["O", 0.5514, 0.1898, 0.8264], ["O", 0.1938, 0.8311, 0.3751], ["O", 0.297, 0.3175, 0.7018], ["O", 0.5848, 0.1635, 0.5576], ["O", 0.0079, 0.1318, 0.5897], ["O", 0.3698, 0.3907, 0.9532], ["O", 0.912, 0.9135, 0.7819], ["O", 0.8059, 0.5815, 0.6031], ["O", 0.1498, 0.8218, 0.6244], ["O", 0.3683, 0.7868, 0.67], ["O", 0.8272, 0.5939, 0.0969], ["O", 0.5788, 0.5997, 0.4921], ["O", 0.0108, 0.3989, 0.7182], ["O", 0.593, 0.9573, 0.7171], ["Dy", 0.9354, 0.7766, 0.6464], ["Ta", 0.2873, 0.8619, 0.5312], ["O", 0.1606, 0.1423, 0.7952], ["O", 0.3114, 0.3353, 0.192], ["O", 0.8555, 0.4338, 0.916], ["Dy", 0.6475, 0.9913, 0.1622], ["O", 0.3238, 0.1651, 0.9591], ["Dy", 0.3598, 0.819, 0.24], ["Dy", 0.8286, 0.8235, 0.9387], ["Ta", 0.0284, 0.8099, 0.3647], ["Dy", 0.4532, 0.2537, 0.0853], ["O", 0.5189, 0.3855, 0.6533], ["O", 0.9956, 0.9079, 0.03], ["O", 0.4058, 0.7812, 0.4433], ["O", 0.0068, 0.6992, 0.2298], ["Dy", 0.2467, 0.9853, 0.9309], ["O", 0.5565, 0.8051, 0.2101], ["O", 0.5978, 0.5389, 0.116], ["Ta", 0.2552, 0.2834, 0.8605], ["Ta", 0.7372, 0.536, 0.7655], ["O", 0.0644, 0.6216, 0.7392]]}, "structure_after_r2scan": {"lattice_angstrom": [[11.234, -0.264, 0.113], [-0.264, 10.973, 0.031], [0.113, 0.031, 11.075]], "sites_fractional": [["O", 0.241, 0.9014, 0.1061], ["O", 0.1859, 0.3599, 0.4791], ["Dy", 0.7752, 0.2504, 0.2904], ["Dy", 0.2387, 0.4771, 0.0856], ["O", 0.1395, 0.3766, 0.9285], ["O", 0.6596, 0.2996, 0.1094], ["O", 0.698, 0.6496, 0.3156], ["O", 0.3869, 0.2421, 0.4547], ["Ta", 0.2415, 0.7065, 0.7411], ["Dy", 0.1715, 0.2595, 0.2928], ["O", 0.0969, 0.4409, 0.2302], ["Ta", 0.9789, 0.0745, 0.4298], ["O", 0.6807, 0.9709, 0.9631], ["Dy", 0.2095, 0.1784, 0.5845], ["O", 0.7776, 0.8348, 0.1372], ["O", 0.1692, 0.8104, 0.8611], ["Dy", 0.079, 0.4938, 0.5633], ["O", 0.5702, 0.9527, 0.4927], ["O", 0.9647, 0.8998, 0.4918], ["O", 0.3148, 0.6221, 0.8624], ["Ta", 0.9703, 0.0548, 0.112], ["O", 0.5084, 0.0746, 0.0629], ["O", 0.7631, 0.3838, 0.6933], ["Ta", 0.7018, 0.5319, 0.4375], ["Ta", 0.4775, 0.102, 0.4347], ["O", 0.5864, 0.135, 0.3063], ["Dy", 0.9471, 0.1343, 0.7764], ["O", 0.0507, 0.5599, 0.0208], ["O", 0.877, 0.4901, 0.3568], ["O", 0.2794, 0.6583, 0.1379], ["O", 0.2519, 0.5723, 0.6154], ["O", 0.59, 0.6307, 0.7413], ["Dy", 0.1234, 0.7524, 0.053], ["Ta", 0.7285, 0.4422, 0.0422], ["Ta", 0.6681, 0.7035, 0.1473], ["O", 0.3742, 0.9857, 0.3595], ["O", 0.1151, 0.139, 0.1296], ["Dy", 0.4974, 0.5866, 0.9187], ["O", 0.766, 0.1396, 0.7009], ["O", 0.6653, 0.3734, 0.4013], ["Ta", 0.0186, 0.4816, 0.8604], ["Ta", 0.5415, 0.0244, 0.89], ["Dy", 0.3855, 0.4335, 0.5393], ["Ta", 0.9519, 0.5155, 0.2073], ["O", 0.009, 0.6701, 0.482], ["O", 0.9898, 0.9536, 0.2804], ["O", 0.648, 0.7153, 0.9741], ["O", 0.8011, 0.0813, 0.4575], ["O", 0.1517, 0.0959, 0.4105], ["O", 0.8689, 0.3763, 0.1358], ["O", 0.8363, 0.6797, 0.8036], ["O", 0.9673, 0.2178, 0.3325], ["O", 0.6407, 0.4545, 0.8881], ["O", 0.7482, 0.8459, 0.5957], ["Ta", 0.7034, 0.009, 0.5927], ["Dy", 0.5533, 0.7586, 0.5788], ["O", 0.3429, 0.0309, 0.5814], ["O", 0.4028, 0.9304, 0.8897], ["Ta", 0.6319, 0.2682, 0.7009], ["O", 0.9288, 0.1306, 0.9697], ["O", 0.8159, 0.0903, 0.1834], ["O", 0.5615, 0.1992, 0.8463], ["O", 0.1929, 0.825, 0.3725], ["O", 0.306, 0.3243, 0.6964], ["O", 0.5875, 0.1625, 0.5704], ["O", 0.0132, 0.1319, 0.5876], ["O", 0.3792, 0.4033, 0.9476], ["O", 0.9164, 0.9361, 0.7748], ["O", 0.779, 0.589, 0.5844], ["O", 0.1624, 0.8214, 0.614], ["O", 0.3764, 0.795, 0.6663], ["O", 0.813, 0.5882, 0.1106], ["O", 0.5478, 0.57, 0.4953], ["O", 0.0221, 0.3753, 0.726], ["O", 0.5956, 0.9638, 0.7348], ["Dy", 0.9415, 0.7849, 0.6527], ["Ta", 0.3003, 0.875, 0.5166], ["O", 0.1601, 0.1515, 0.7985], ["O", 0.3238, 0.334, 0.1867], ["O", 0.8555, 0.4587, 0.8985], ["Dy", 0.6452, 0.9933, 0.1647], ["O", 0.338, 0.1693, 0.9444], ["Dy", 0.3529, 0.8177, 0.2346], ["Dy", 0.8182, 0.8454, 0.9292], ["Ta", 0.0301, 0.7983, 0.3656], ["Dy", 0.4641, 0.2654, 0.0738], ["O", 0.5266, 0.3822, 0.6606], ["O", 0.9959, 0.9049, 0.0283], ["O", 0.4032, 0.7667, 0.4414], ["O", 0.0062, 0.6939, 0.2267], ["Dy", 0.2295, 0.9966, 0.9391], ["O", 0.544, 0.808, 0.1904], ["O", 0.589, 0.5283, 0.1041], ["Ta", 0.2654, 0.2886, 0.8546], ["Ta", 0.7339, 0.5493, 0.7537], ["O", 0.0642, 0.6136, 0.7526]]}, "run_times": ["r²SCAN and HSE06 on the channel's crystal in our DFT code (8 atoms): 8 s on 16 vCPUs (Intel Xeon).", "melt, quench and vibrations of the glass with PET-MAD, 6 runs (96 atoms): 1,437 to 1,904 s each on 4 vCPUs (AMD EPYC).", "r²SCAN relaxation of the glass in our DFT code, 6 runs (96 atoms): 170 to 428 s each on 16 vCPUs (AMD EPYC, Intel Xeon).", "levels of the glass in our DFT code, once with HSE06 and twice with dielectric-dependent PBE0, 6 runs (96 atoms): 178 to 987 s each on 16 vCPUs (AMD EPYC, Intel Xeon).", "melt and quench of the insulator on the channel with PET-MAD, 10 runs (270 atoms): 681 to 1,952 s each on 16 vCPUs (AMD EPYC, Intel Xeon).", "r²SCAN relaxation of the stack in our DFT code, 10 runs (366 atoms): 243 to 495 s each on 16 vCPUs (AMD EPYC, Intel Xeon)."]}